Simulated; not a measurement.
{"formula": "Tl2PuI2Br4", "space_group": "Immm", "property": "effective masses", "method": {"name": "r²SCAN+rVV10 without spin–orbit coupling or phonons, as the bare bands' conductivity masses, averaged over each edge's carriers at 300 K", "program": "The DFT code and BoltzTraP2 26.3.1"}, "notes": ["A carrier's mass is the harmonic mean over directions.", "The distance to the next band is the least at one k-point, among the states within 0.1 eV of the edge.", "The masses are averaged over magnetic domains.", "The moments are held in their order, which a real crystal may have lost at 300 K. Another order, even of nearly the same energy, can halve or double a heavy mass.", "In reality an actinide's 5f bands are much changed by spin–orbit coupling and by correlation, which are left out, so the figures for any edge that is made of them are only a rough guide.", "The remaining notes are on the crystal's structure and ground state.", "A partly filled 5f shell has several states in r²SCAN, and a calculation can end in one that is up to 0.1 eV per atom above the lowest, with another gap and another ranking of the magnetic orders. An order of the 5f electrons can distort a crystal far more here than it really does: in our tests it strained a cubic one by 3.5%.", "r²SCAN puts the filled 5f levels of plutonium too high and the empty ones too low, so the real gap may be much wider than r²SCAN's, as it was by 1.5 to 2 eV in our tests of three dioxides.", "r²SCAN+rVV10 can choose the wrong magnetic order, or give one to a crystal that really has none."], "caution": "Some of these results are doubtful; see the notes after them.", "values": {"electron_mass_mₑ": 15, "electron_masses_by_direction_mₑ": {"along c": 9.0, "along b": 22, "along a": 24}, "electron_density_of_states_mass_mₑ": 8.6, "effective_density_of_conduction_states_at_300_K_per_cm3": 6.3e+20, "distance_to_the_next_conduction_band_of_its_spin_eV": 0.14, "hole_mass_mₑ": 3.9, "hole_masses_by_direction_mₑ": {"along c": 2.5, "along b": 4.9, "along a": 6.0}, "hole_density_of_states_mass_mₑ": 3.7, "effective_density_of_valence_states_at_300_K_per_cm3": 1.8e+20, "distance_to_the_next_valence_band_of_its_spin_eV": 0.02}, "structure": {"cell": {"a": 7.373, "b": 7.645, "c": 11.955}, "sites": [["Tl", "4i", 0, 0, 0.3122], ["Pu", "2b", 0, 0.5, 0.5], ["I", "4j", 0.5, 0, 0.2509], ["Br", "8n", 0.2479, 0.2621, 0]], "relaxed_in": "r²SCAN+rVV10", "starting_structure": "a calculated one from the Alexandria database"}, "ground_state": {"method": "r²SCAN+rVV10", "program": "dft", "energy_above_hull_meV_per_atom": 71, "magnetic_order": "antiferromagnetic", "kind_of_order_is_decided_in_this_method": false}, "notes_on_the_results": {"notes": ["The gap of these bands, 0.82 eV, is well under HSE06's, 1.55, so their edges may be other states than the real ones, or have other shapes.", "The magnetic cell is twice as large as the crystal's primitive cell. That folds the bands, so the next band can be the same one, brought from another wavevector.", "The remaining notes are on the crystal's structure and ground state.", "The crystal's relaxation began in space group I4/mmm with 9 atoms in the primitive cell, and didn't keep that symmetry.", "The ground state's moments on plutonium are the spins alone, without the orbital moments that spin–orbit coupling brings. The real moments on plutonium, and their order, may be quite different, or they may vanish.", "The magnetic order is undecided, since the lowest states are too close to rank with confidence.", "The gap depends on the order: in r²SCAN+rVV10 and on the same k-points, another state, with a net moment of 4.0 μB per formula unit, has a gap that is 0.11 eV narrower."], "on_the_method": {"known_error": "We have no test on magnets or on bands as narrow as its electrons' and holes', whose masses depend strongly on the functional, and whose real carriers often hop as small polarons."}}, "run_times": {"this_property": ["r²SCAN+rVV10 single point with band energies, 5 runs (18 atoms, 64 k-points, spin-polarised): from 92 s (bands at 25 k-points) to 5.6 min (bands at 197 k-points) on 16 vCPUs, summing to 20 min.", "BoltzTraP2, band interpolation and Boltzmann transport (18 atoms, 22 bands, 440 irreducible k-points): 10 s on 4 vCPUs (Intel Xeon).", "Together these used 5.3 vCPU-hours."]}}